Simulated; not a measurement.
{"formula": "CaSeO3", "space_group": "P2_1/c", "property": "relaxed structure and formation energy", "method": {"name": "r²SCAN+rVV10", "program": "dft", "known_error": "On layered crystals in our tests, it missed measured formation enthalpies by 0.08 eV per atom and volumes by 1.9% on average. Its competing phases and elements may have used any of our builds. Put on one zero, their energies agreed within 0.13 meV per atom in nine of ten, but about one magnetic run in fifty ended in another state."}, "notes": ["A learned potential took the relaxation's first steps, and DFT finished it. No distortion of lower symmetry was looked for, except any that an order of spins or orbitals brings, so the crystal may be unstable against one.", "The hull is built from a list of measured and predicted phases of these elements, in the same method. Most of those were relaxed by a learned potential and then loosely by DFT, which in a few left the potential's cell as it was.", "A label such as O1 counts that element's sites, in the structure's order.", "A crystal with this formula and space group has been made, but this one began from another, predicted structure, and needn't have the same arrangement of atoms.", "The formation energy is relative to fcc Ca, trigonal Se and O₂ molecules.", "The gap in r²SCAN+rVV10 is typically 20 to 30% too narrow, by our tests."], "values": {"formation_energy_eV_per_atom": -2.036, "energy_above_hull_meV_per_atom": 57, "cohesive_energy_eV_per_atom": 4.73, "band_gap_eV": 4.55, "gap_is_direct": false, "least_direct_gap_eV": 4.81, "density_g_per_cm3": 3.42, "volume_Å3_per_atom": 16.21, "magnetic_order": "none", "dimensions_of_bonding": 2, "is_polar": false, "nearest_neighbours_Å": {"Se–O": 1.68, "Ca–O": 2.3}, "neighbours": {"Ca": "7 O (6 at 2.30 to 2.44 and 1 at 2.75 Å)", "Se": "3 O (1 at 1.68, 1 at 1.70 and 1 at 1.74 Å) [SeO₃ trigonal pyramid]", "O1": "1 Se at 1.74 Å and 3 Ca (1 at 2.36, 1 at 2.37 and 1 at 2.44 Å)", "O2": "1 Se at 1.70 Å and 2 Ca at 2.30 and 2.40 Å", "O3": "1 Se at 1.68 Å and 2 Ca at 2.34 and 2.75 Å"}, "shortest_distances_of_other_pairs_Å": {"Ca–Ca": 3.41}, "lowest_mixture_of_other_formulas": [{"formula": "Ca2(Se2O5)(SeO3)", "space_group": "P-1", "share_of_atoms": 0.867, "formation_energy_eV_per_atom": -1.807, "structure_is_from": "the Materials Project"}, {"formula": "CaO", "space_group": "Fm-3m", "share_of_atoms": 0.133, "formation_energy_eV_per_atom": -3.28, "structure_is_from": "the Materials Project"}], "energy_above_that_mixture_meV_per_atom": -32}, "structure": {"cell": {"a": 6.287, "b": 6.371, "c": 8.251, "beta": 101.25}, "sites": [["Ca", "4e", 0.0617, 0.1574, 0.2021], ["Se", "4e", 0.3189, 0.6593, 0.0987], ["O", "4e", 0.0952, 0.6761, 0.5817], ["O", "4e", 0.2399, 0.0254, 0.7241], ["O", "4e", 0.2611, 0.5565, 0.9071]], "relaxed_in": "r²SCAN+rVV10", "before_relaxation": {"source": "a calculated one from the Alexandria database", "space_group": "P2_1/c", "cell": {"a": 6.829, "b": 6.486, "c": 8.299, "beta": 100.04}, "sites": [["Ca", "4e", 0.0621, 0.1463, 0.2038], ["Se", "4e", 0.3005, 0.6493, 0.0962], ["O", "4e", 0.0929, 0.6831, 0.5774], ["O", "4e", 0.2165, 0.0344, 0.7199], ["O", "4e", 0.2634, 0.5465, 0.9046]]}}, "notes_on_the_results": {"notes": ["Through its 7 O, Ca shares faces with 2 Ca, edges with 1 Ca and 2 Se, and corners with 2 Ca and 3 Se. Through its 3 O, Se shares edges with 2 Ca, and corners with 3 Ca.", "The strongest bonds, judged by their lengths, form layers, and the shortest contact between those is Se–O at 2.99 Å.", "The crystal lies 57 meV per atom above another structure of this formula, one from the Materials Project in space group P2_1/c too but with its atoms arranged differently. That structure has a formation energy of −2.093 eV per atom and 13.9 Å³ per atom, and is listed with 20 atoms in its primitive cell. On its own mesh of k-points, that structure's gap is 4.8 eV in r²SCAN+rVV10.", "No moments survive from a start with parallel spins.", "The band gap is indirect, from the zone-boundary point k = (0.5, 0, 0) to Γ. The least direct gap lies at a point near k = (0.38, 0, −0.01). Here k is in the reciprocal axes of the conventional cell."]}, "run_times": {"relaxation_and_ground_state": ["The learned potential PET-MAD, first guess at the structure, which DFT may not use (20 atoms): 15 s on 4 vCPUs (AMD EPYC).", "r²SCAN+rVV10 single point (20 atoms, 30 k-points, spin-polarised): 10 s on 16 vCPUs (AMD EPYC).", "r²SCAN+rVV10 relaxation, 2 runs (20 atoms): 10 s (30 k-points, 8 steps) and 14 s (120 k-points, 2 steps) on 16 vCPUs (AMD EPYC).", "r²SCAN+rVV10 single point with band energies, 2 runs (20 atoms, 30 k-points): 9 s (bands at 21 k-points) and 10 s (bands at 74 k-points) on 16 vCPUs (AMD EPYC).", "r²SCAN+rVV10 single point with band energies (20 atoms, 30 k-points, bands at 10 k-points): 15 s on 4 vCPUs (AMD EPYC).", "Together these used 16 vCPU-minutes."]}}